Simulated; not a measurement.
{"material": "Hf0.5Zr0.5O2 with Mg on 6.25% of the cation sites and compensating vacancies on 3.12% of the O sites, as a (111) film at 0% biaxial strain", "series": ["Hf0.5Zr0.5O2 with n Mg on cation sites and n anion vacancies, in a cell of 32 formula units, as a (111) film at 0% strain: the number n changes", "Hf0.5Zr0.5O2 with 2 X on cation sites and 2 anion vacancies, in a cell of 32 formula units, as a (111) film at 0% strain: the element X changes", "Fluorite oxides with 2 Mg on cation sites and 2 anion vacancies, in a cell of 32 formula units, as a (111) film at 0% strain: the host changes", "Hf0.5Zr0.5O2 with 2 Mg on cation sites and 2 anion vacancies, in a cell of 32 formula units, as a (111) film: the strain changes"], "method": "Plane-wave PAW DFT in our DFT code, with static nuclei, in a neutral periodic cell of 32 formula units, Hf15Zr15Mg2O62. Structures were searched with the learned potential PET-MAD, which also proposed the steps, and relaxed on r²SCAN+rVV10's forces at the k-point (¼, ¼, ¼). Values in r²SCAN, PBEsol and LDA are each relaxed again in that functional, on its own lattice, and HSE06's are single points on the r²SCAN+rVV10 structures. Energies, gaps and charges are taken on four k-points that include Γ, after a search for lower electronic states, which also tries spin in the main method, and in the others if the gap is narrow. A gap is between the last filled and the first empty level there, a defect's included. The smooth cutoff is centred at 570 eV, or 510 eV in HSE06. The film is a bulk cell with no surfaces, whose plane is held at this strain from the same composition's stress-free polar phase (positive is tensile). It can stretch and shear out of that plane. The polar phase's long axis is a, its polar and spacer layers alternate along b, and its polar axis is c. Space groups are those of the pure oxides. The starting state was tested for a plateau by relaxing its atoms further, towards 0.001 eV/Å, and then its cell if they moved, and any fall of over 0.5 meV per formula unit was kept. The reversed states and any minimum on a route weren't tested so. The cations are in one fixed quasi-random arrangement. Coordinations are Hoppe's effective ones, with their weighted bond lengths. The dopants' and vacancies' sites aren't searched again in the reversed state, so it can differ in energy. Uniform reversal is a climbing elastic band on which the rows of anions along c are held in step, as is the ions' net shift along a and b. The atoms are otherwise free. A barrier is its top over the starting state. That top wasn't tested for a second unstable direction, so a lower way may lie beside it. The polarisation is half the charge that a reversal moves along c, by Berry phases. Those phases, and the images' and the reversed state's energies, are at (¼, ¼, ¼). The steepest slope is the field along c at which the band's own path would run downhill throughout. Nothing is relaxed in a field, so it only estimates the intrinsic coercive field. Real films switch by nuclei and moving walls, at lower fields. The free path holds no atoms, and its barrier depends on the cell's size. It was searched with PET-MAD, on which its way between the saddles rests. The other methods have only the saddle that is highest in the main one.", "known_errors": ["The checks against measurements give mean differences, for r²SCAN+rVV10 unless another method is named. Our marks were set beforehand. A value's is in brackets, and changes between compositions or stresses have to be within 50% of their size, with 80% going the right way.", "The polarisation by the tetragonal route, against spontaneous ones inferred from Y-doped HfO2 films: 12% off on 3 values (mark 20%). This met our marks.", "That polarisation, against √3 times the remanent one of (111) HfO2 films with Ce, Y or Zr: 2.1 times as large on 5 values (mark 20%); the changes are 46% off; 2 of 2 go the right way. This missed our marks. A remanent value counts only the part of a film that is polar and switches.", "The steepest slope of a uniform reversal's energy against its polarisation, on the route where it's least, against the coercive fields along c of (111) HfO2 films with Ce, Y or Zr: 7.7 times as large on 5 values (mark 50%). This missed our marks. Films switch by nuclei and moving walls.", "Barriers have no measured values. Other dopants weren't checked, nor the effects of vacancies or strain.", "VASP's r²SCAN+rVV10 differs by 4% on 22 barriers (of 74 meV per formula unit on average).", "In undoped crystals, on 24 barriers (of 106 meV per formula unit on average), the differences from the RPA are 5% for r²SCAN+rVV10, 7% for r²SCAN, 5% for PBEsol, 9% for LDA and 12% for HSE06.", "The free path is searched twice, the second time harder, and the lower sound one is kept. ", "Our DFT code warns that the Berry phases' mesh is coarse, but 2×2×4 k-points changed 15 polarisations by 0.3% at most.", "Another quasi-random arrangement of the dopants changed 48 uniform barriers by 11% on average, and 37 meV per formula unit at most."], "doubts": ["Some of these results are doubtful; see the notes after them."], "starting_state": {"r²SCAN+rVV10": {"a_b_c_A": [5.229, 5.051, 5.064], "angles_deg": [90.1, 90.0, 89.8], "volume_per_cation_site_A3": 33.44, "by_element": {"Mg": {"coordination": 5.1, "bond_A": 2.077, "bader_charge_e": 1.77}, "Hf": {"coordination": 6.6, "bond_A": 2.123, "bader_charge_e": 2.72}, "Zr": {"coordination": 6.6, "bond_A": 2.141, "bader_charge_e": 2.69}, "O": {"coordination": 3.4, "bond_A": 2.129, "bader_charge_e": -1.37}}, "mean_anion_shifts_from_fluorite_A": {"tetragonal_along_a": 0.316, "polar_along_c": 0.243, "antipolar_along_c": 0.248}, "mean_stress_in_the_plane_GPa": 0.0}, "gap_eV": {"r²SCAN+rVV10": 4.25, "HSE06": 5.38}}, "uniform_reversal": {"by the tetragonal structure": {"motion": "The threefold oxygens go back through their fluorite sites, and the same layers end polar.", "barrier_meV_per_formula_unit": {"r²SCAN+rVV10": 32.7, "r²SCAN": 34.2, "PBEsol": 31.7, "HSE06": 33.3}, "polarisation_uC_per_cm2": {"r²SCAN+rVV10": 45.5, "r²SCAN": 44.4, "PBEsol": 46.3, "LDA": 47.6}, "steepest_slope_as_a_field_there_and_back_MV_per_cm": {"r²SCAN+rVV10": [10.0, 9.1], "r²SCAN": [10.4, 9.2], "PBEsol": [9.9, 8.8], "LDA": [9.0, 7.9]}, "reversed_state's_energy_meV_per_formula_unit": {"r²SCAN+rVV10": 6.2, "r²SCAN": 5.5, "PBEsol": 5.1, "LDA": 6.3}, "r²SCAN+rVV10": {"tetragonal_minimum": "a distorted one, in which only 58% of the Hf and Zr that could have eight bonds keep them", "polarisation_normal_to_the_film_uC_per_cm2": 26.5, "anions'_mean_travel_against_the_cations_A": 0.496, "effective_charge_of_an_anion_over_that_travel_e": -1.98, "images": {"charge_switched_uC_per_cm2": [0.0, 6.6, 14.7, 25.0, 32.2, 39.5, 46.3, 51.6, 59.3, 68.0, 77.9, 85.2, 91.0], "energy_meV_per_formula_unit": [0.0, 7.9, 24.2, 32.7, 28.3, 18.6, 12.0, 18.3, 27.9, 32.5, 26.1, 12.8, 6.2], "largest_force_left_eV_per_A": 0.04}}, "top": {"r²SCAN+rVV10": {"a_b_c_A": [5.184, 5.073, 5.062], "angles_deg": [89.9, 90.6, 90.1], "volume_per_cation_site_A3": 33.28, "by_element": {"Mg": {"coordination": 5.1, "bond_A": 2.086, "bader_charge_e": 1.77}, "Hf": {"coordination": 6.3, "bond_A": 2.116, "bader_charge_e": 2.73}, "Zr": {"coordination": 6.5, "bond_A": 2.146, "bader_charge_e": 2.69}, "O": {"coordination": 3.3, "bond_A": 2.129, "bader_charge_e": -1.37}}, "mean_anion_shifts_from_fluorite_A": {"tetragonal_along_a": 0.26, "polar_along_c": 0.099, "antipolar_along_c": 0.087}, "mean_stress_in_the_plane_GPa": -0.5}, "gap_eV": {"r²SCAN+rVV10": 4.52, "HSE06": 5.66}}}, "with the layers changing roles": {"motion": "The spacer layers turn polar as the polar ones turn into spacers. Halfway is the Pbcn structure, or the tetragonal one where the antipolar shift vanishes.", "barrier_meV_per_formula_unit": {"r²SCAN+rVV10": 52.7, "r²SCAN": 52.2, "PBEsol": 50.8, "HSE06": 52.1}, "polarisation_uC_per_cm2": {"r²SCAN+rVV10": 44.9, "r²SCAN": 43.4, "PBEsol": 45.6}, "steepest_slope_as_a_field_there_and_back_MV_per_cm": {"r²SCAN+rVV10": [9.5, 4.6], "r²SCAN": [9.6, 4.8], "PBEsol": [9.2, 4.4]}, "reversed_state's_energy_meV_per_formula_unit": {"r²SCAN+rVV10": 39.6, "r²SCAN": 38.2, "PBEsol": 38.9}, "antipolar_shift_near_halfway_A": {"r²SCAN+rVV10": 0.0, "r²SCAN": 0.0, "PBEsol": 0.0}, "r²SCAN+rVV10": {"polarisation_normal_to_the_film_uC_per_cm2": 26.2, "anions'_mean_travel_against_the_cations_A": 0.491, "effective_charge_of_an_anion_over_that_travel_e": -1.97, "images": {"charge_switched_uC_per_cm2": [0.0, 5.8, 11.5, 17.5, 24.9, 31.1, 36.3, 44.6, 53.0, 60.7, 71.2, 83.2, 89.8], "energy_meV_per_formula_unit": [0.0, 5.5, 16.4, 26.6, 32.9, 33.5, 31.8, 27.8, 31.7, 43.8, 52.8, 44.7, 39.6], "largest_force_left_eV_per_A": 0.05}}, "top": {"r²SCAN+rVV10": {"a_b_c_A": [5.206, 5.061, 5.077], "angles_deg": [89.8, 90.2, 90.0], "volume_per_cation_site_A3": 33.44, "by_element": {"Mg": {"coordination": 5.0, "bond_A": 2.107, "bader_charge_e": 1.77}, "Hf": {"coordination": 6.3, "bond_A": 2.113, "bader_charge_e": 2.73}, "Zr": {"coordination": 6.3, "bond_A": 2.137, "bader_charge_e": 2.69}, "O": {"coordination": 3.3, "bond_A": 2.127, "bader_charge_e": -1.37}}, "mean_anion_shifts_from_fluorite_A": {"tetragonal_along_a": 0.282, "polar_along_c": -0.14, "antipolar_along_c": 0.121}, "mean_stress_in_the_plane_GPa": -0.2}, "gap_eV": {"r²SCAN+rVV10": 4.31, "HSE06": 5.43}}}, "across the cation planes": {"motion": "The threefold oxygens go on through a plane of cations, by the Pbcm structure. That moves charge the opposite way to the other two routes.", "barrier_meV_per_formula_unit": {"r²SCAN+rVV10": 162.2, "r²SCAN": 170.5, "PBEsol": 159.6, "LDA": 161.9, "HSE06": 183.2}, "polarisation_uC_per_cm2": {"r²SCAN+rVV10": 69.4, "r²SCAN": 70.0, "PBEsol": 68.9, "LDA": 69.4}, "steepest_slope_as_a_field_there_and_back_MV_per_cm": {"r²SCAN+rVV10": [19.5, 15.5], "r²SCAN": [20.7, 16.0], "PBEsol": [19.9, 16.1], "LDA": [20.5, 16.4]}, "reversed_state's_energy_meV_per_formula_unit": {"r²SCAN+rVV10": 19.0, "r²SCAN": 19.0, "PBEsol": 17.5, "LDA": 19.0}, "r²SCAN+rVV10": {"polarisation_normal_to_the_film_uC_per_cm2": 40.5, "anions'_mean_travel_against_the_cations_A": 0.748, "effective_charge_of_an_anion_over_that_travel_e": -2.0, "images": {"charge_switched_uC_per_cm2": [0.0, 7.6, 18.0, 31.3, 47.9, 67.5, 89.5, 107.4, 121.4, 131.9, 138.8], "energy_meV_per_formula_unit": [0.0, 9.8, 49.1, 99.8, 145.4, 162.1, 144.2, 99.4, 54.8, 27.2, 19.0], "largest_force_left_eV_per_A": 0.06}}, "top": {"r²SCAN+rVV10": {"a_b_c_A": [5.252, 5.004, 5.037], "angles_deg": [90.9, 90.1, 90.1], "volume_per_cation_site_A3": 33.09, "by_element": {"Mg": {"coordination": 5.3, "bond_A": 2.084, "bader_charge_e": 1.77}, "Hf": {"coordination": 6.1, "bond_A": 2.114, "bader_charge_e": 2.71}, "Zr": {"coordination": 6.1, "bond_A": 2.125, "bader_charge_e": 2.67}, "O": {"coordination": 3.1, "bond_A": 2.109, "bader_charge_e": -1.36}}, "mean_anion_shifts_from_fluorite_A": {"tetragonal_along_a": 0.325, "polar_along_c": 0.597, "antipolar_along_c": 0.597}, "mean_stress_in_the_plane_GPa": 2.0}, "gap_eV": {"r²SCAN+rVV10": 3.82, "HSE06": 4.88}}}}, "easiest_uniform_route": {"r²SCAN+rVV10": "by the tetragonal structure", "r²SCAN": "by the tetragonal structure", "PBEsol": "by the tetragonal structure", "HSE06": "by the tetragonal structure"}, "lowest_free_path_found": {"search": "PET-MAD relaxed 14 paths, towards 3 reversed states. The one that was kept, by its r²SCAN+rVV10 top, began as the route by the tetragonal structure, taken as a moving front. It has 2 high summits in PET-MAD, of which r²SCAN+rVV10 refined 2.", "barrier_meV_per_formula_unit": {"r²SCAN+rVV10": 26.4, "r²SCAN": 26.6, "PBEsol": 24.3, "LDA": 20.7, "HSE06": 24.1}, "r²SCAN+rVV10": {"barrier_eV_per_cell": 0.84, "barrier_over_the_lowest_uniform_one": 0.81, "rows_of_oxygen_at_the_top": {"under a fifth of the way": 0, "on their way": 7, "over four fifths of the way": 1}}, "top": {"r²SCAN+rVV10": {"a_b_c_A": [5.189, 5.054, 5.09], "angles_deg": [89.8, 90.2, 90.3], "volume_per_cation_site_A3": 33.37, "by_element": {"Mg": {"coordination": 5.0, "bond_A": 2.099, "bader_charge_e": 1.77}, "Hf": {"coordination": 6.4, "bond_A": 2.121, "bader_charge_e": 2.73}, "Zr": {"coordination": 6.5, "bond_A": 2.143, "bader_charge_e": 2.69}, "O": {"coordination": 3.3, "bond_A": 2.131, "bader_charge_e": -1.37}}, "mean_anion_shifts_from_fluorite_A": {"tetragonal_along_a": 0.262, "polar_along_c": -0.11, "antipolar_along_c": -0.109}, "mean_stress_in_the_plane_GPa": -0.4}, "gap_eV": {"r²SCAN+rVV10": 4.45, "HSE06": 5.6}}}, "changes": {"from": "Hf0.5Zr0.5O2 with Mg on 6.25% of the cation sites and compensating vacancies on 3.12% of the O sites, stress-free", "the barrier to uniform reversal by the tetragonal structure, in meV per formula unit": {"r²SCAN+rVV10": -0.2, "r²SCAN": 0.0, "PBEsol": -0.1, "LDA": 0.2, "HSE06": 0.0, "methods_agree_on_the_sign": "too close to tell"}, "the barrier to uniform reversal with the layers changing roles, in meV per formula unit": {"r²SCAN+rVV10": 0.8, "r²SCAN": 1.0, "PBEsol": 1.0, "HSE06": 1.0, "methods_agree_on_the_sign": "too close to tell among these, but there is no value in LDA"}, "the barrier to uniform reversal across the cation planes, in meV per formula unit": {"r²SCAN+rVV10": 4.3, "r²SCAN": 4.0, "PBEsol": 4.2, "LDA": 5.9, "HSE06": 2.6, "methods_agree_on_the_sign": "yes"}, "the barrier on the lowest free path found, in meV per formula unit": {"r²SCAN+rVV10": 0.6, "r²SCAN": 0.7, "PBEsol": 0.4, "LDA": 0.0, "HSE06": 0.8, "methods_agree_on_the_sign": "too close to tell"}, "the polarisation that reverses by the tetragonal structure, in μC/cm²": {"r²SCAN+rVV10": 0.0, "r²SCAN": 0.0, "PBEsol": 0.0, "LDA": -0.1, "methods_agree_on_the_sign": "too close to tell"}, "the polarisation that reverses across the cation planes, in μC/cm²": {"r²SCAN+rVV10": -0.1, "r²SCAN": 0.0, "PBEsol": 0.0, "LDA": 0.0, "methods_agree_on_the_sign": "too close to tell"}}, "r²SCAN+rVV10_structure_at_the_top_by_the_tetragonal_structure": {"cell_A": [[10.369, 0.055, -0.031], [-0.071, 10.146, -0.031], [-0.071, 0.055, 10.124]], "fractional_positions": {"Mg": "0.0218 0.0398 0.9968; 0.2347 0.4953 0.2751", "Hf": "0.0065 0.0096 0.5015; 0.9873 0.2432 0.7546; 0.0062 0.4956 0.5055; 0.9819 0.7341 0.2675; 0.2559 0.2479 0.5165; 0.2479 0.7500 0.4928; 0.4894 0.2652 0.2733; 0.4949 0.2493 0.7621; 0.4977 0.4996 0.0235; 0.5080 0.5122 0.5119; 0.4840 0.7398 0.2603; 0.7355 0.0077 0.7571; 0.7590 0.2353 0.0085; 0.7543 0.2434 0.5009; 0.7390 0.7359 0.0258", "Zr": "0.9991 0.2475 0.2524; 0.0127 0.5118 0.0078; 0.0028 0.7414 0.7401; 0.2603 0.0121 0.2636; 0.2467 0.0029 0.7615; 0.2634 0.2532 0.0144; 0.2414 0.5042 0.7576; 0.2551 0.7479 0.9980; 0.5049 0.0013 0.0147; 0.5079 0.0067 0.5062; 0.4928 0.7406 0.7577; 0.7574 0.9960 0.2515; 0.7516 0.4864 0.2578; 0.7484 0.4988 0.7673; 0.7511 0.7534 0.5161", "O": "0.1532 0.1210 0.1317; 0.1126 0.1250 0.3802; 0.1385 0.1268 0.6308; 0.1176 0.1599 0.8769; 0.0882 0.4004 0.1621; 0.1513 0.3784 0.4192; 0.0817 0.3937 0.6682; 0.1767 0.4113 0.9288; 0.1140 0.6857 0.1197; 0.1006 0.6204 0.3787; 0.1444 0.6314 0.6224; 0.1099 0.6329 0.8703; 0.1456 0.8702 0.3576; 0.0968 0.8797 0.6268; 0.1304 0.8921 0.8997; 0.4096 0.1241 0.1472; 0.3597 0.1252 0.3942; 0.3963 0.1102 0.6446; 0.3562 0.1118 0.8963; 0.3470 0.3708 0.1680; 0.4086 0.3615 0.4303; 0.3275 0.3439 0.6790; 0.4204 0.3529 0.9180; 0.3843 0.6294 0.1288; 0.3555 0.6207 0.3859; 0.3919 0.6091 0.6403; 0.3587 0.6165 0.8843; 0.3352 0.8786 0.1334; 0.4003 0.8757 0.3876; 0.3387 0.8572 0.6420; 0.4054 0.8678 0.8888; 0.6561 0.1139 0.1290; 0.6081 0.1390 0.3861; 0.6411 0.1407 0.6363; 0.6056 0.1260 0.8854; 0.5990 0.3734 0.1490; 0.6497 0.3907 0.4036; 0.5816 0.3970 0.6616; 0.6659 0.3794 0.9025; 0.6328 0.6195 0.1541; 0.6005 0.6517 0.4031; 0.6471 0.6361 0.6502; 0.6023 0.6287 0.9029; 0.5972 0.8677 0.1485; 0.6625 0.8988 0.4058; 0.5935 0.8868 0.6503; 0.6770 0.8851 0.9064; 0.9046 0.1157 0.1329; 0.8598 0.1192 0.3815; 0.8889 0.1139 0.6275; 0.8610 0.1133 0.8798; 0.8428 0.3520 0.1485; 0.8986 0.3664 0.3938; 0.8325 0.3605 0.6474; 0.9136 0.3761 0.8940; 0.8799 0.6052 0.1372; 0.8500 0.6220 0.3843; 0.8956 0.6146 0.6305; 0.8595 0.6509 0.8854; 0.8607 0.8579 0.1422; 0.9039 0.8635 0.4083; 0.8451 0.8606 0.6794"}}, "notes_on_the_results": {"doubts": ["In LDA, the reversed state of the route with the layers changing roles relaxed to a structure nearer to the tetragonal phase. It ended 0.21 Å rms from the pure tetragonal phase, with 1 atom over 0.7 Å from its sites, and 12% of the way to the polar phase."]}, "run_times": ["tighter r²SCAN+rVV10 relaxations of the phases in our DFT code, 6 runs (94 atoms): 64 to 104 s each on 8 vCPUs (AMD EPYC 9755, Intel Xeon).", "one route's r²SCAN+rVV10 relaxations and elastic bands in our DFT code, with starts and steps from PET-MAD, 4 runs (94 atoms): 640 to 1,310 s each on 8 vCPUs (AMD EPYC 9755).", "a search for paths with PET-MAD, and its r²SCAN+rVV10 saddles in our DFT code, 2 runs (94 atoms): 1,294 to 1,863 s each on 16 vCPUs (AMD EPYC 9755).", "r²SCAN+rVV10 single points in our DFT code, with a search for lower electronic states and Bader charges (94 atoms): 1,903 s on 8 vCPUs (AMD EPYC 9755).", "the phases, bands and saddle relaxed again in r²SCAN, in our DFT code, with steps from PET-MAD (94 atoms): 2,142 s on 8 vCPUs (AMD EPYC 9755).", "tighter r²SCAN relaxations of the phases in our DFT code (94 atoms): 393 s on 8 vCPUs (AMD EPYC 9755).", "r²SCAN single points in our DFT code, with a search for lower electronic states (94 atoms): 1,130 s on 8 vCPUs (AMD EPYC 9755).", "the phases, bands and saddle relaxed again in PBEsol, in our DFT code, with steps from PET-MAD (94 atoms): 1,412 s on 8 vCPUs (AMD EPYC 9755).", "tighter PBEsol relaxations of the phases in our DFT code (94 atoms): 191 s on 8 vCPUs (AMD EPYC 9755).", "PBEsol single points in our DFT code, with a search for lower electronic states (94 atoms): 183 s on 8 vCPUs (AMD EPYC 9755).", "the phases, bands and saddle relaxed again in LDA, in our DFT code, with steps from PET-MAD (94 atoms): 1,306 s on 8 vCPUs (AMD EPYC 9755).", "tighter LDA relaxations of the phases in our DFT code (94 atoms): 153 s on 8 vCPUs (AMD EPYC 9755).", "LDA single points in our DFT code, with a search for lower electronic states (94 atoms): 131 s on 8 vCPUs (AMD EPYC 9755).", "HSE06 single points in our DFT code, with a search for lower electronic states (94 atoms): 71 s on one H100.", "r²SCAN+rVV10 single points in our DFT code, with a search for lower electronic states and Berry phases (94 atoms): 2,528 s on 8 vCPUs (AMD EPYC 9755).", "r²SCAN single points in our DFT code, with a search for lower electronic states and Berry phases (94 atoms): 1,942 s on 8 vCPUs (AMD EPYC 9755).", "PBEsol single points in our DFT code, with a search for lower electronic states and Berry phases (94 atoms): 539 s on 8 vCPUs (AMD EPYC 9755).", "LDA single points in our DFT code, with a search for lower electronic states and Berry phases (94 atoms): 318 s on 8 vCPUs (AMD EPYC 9755)."]}